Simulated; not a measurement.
{"formula": "Ba2MgAsP", "space_group": "Cmc2_1", "property": "Seebeck coefficient against doping and temperature", "of": {"carriers": "electrons"}, "method": {"name": "Boltzmann equation at a constant relaxation time, on HSE06's bands with spin–orbit coupling, as our own script fitted them to its levels and r²SCAN's", "program": "The DFT code and BoltzTraP2 26.3.1", "known_error": "In our only tests with gaps over 1 eV in r²SCAN, on three oxides and TiCoSb, whose gaps reach 2.2 eV, it fell short of all 14 measured coefficients, typically by a third. Our checks add no k-points between the lines that a note describes, so a value can occasionally be off by several times what they show, above all where many bands cross near an edge, as in a supercell."}, "notes": ["Each mass is that of one parabolic band with as many electrons and the same conductivity or Seebeck coefficient.", "The values without an axis are for grains of all orientations side by side.", "While one sign of carrier conducts, the coefficient depends on how the relaxation time changes with energy, and not on its length. The second set of values has scattering in proportion to the density of states, which in doped crystals missed measurements by more, nearly always falling short, and sometimes had the wrong sign.", "Doping only moves the Fermi level in the static crystal's bands, which is crude at 10²¹ per cm³. Phonon drag and polarons are left out, and whether the crystal can be so doped or so heated isn't calculated."], "caution": "Some of these results are doubtful; see the notes after them.", "values": {"net_doping_per_cm3": [1e+18, 1e+19, 1e+20, 1e+21], "seebeck_coefficient_microvolt_per_K": {"300 K": [-411, -220, -73, -34], "600 K": [-506, -310, -138, -64], "900 K": [-571, -375, -195, -91]}, "seebeck_coefficient_with_scattering_by_density_of_states_microvolt_per_K": {"300 K": [-362, -176, -38, -4], "600 K": [-448, -253, -79, 8], "900 K": [-498, -302, -117, 1]}, "seebeck_coefficient_by_axis_microvolt_per_K": {"a": {"300 K": [-413, -222, -74, -29], "600 K": [-507, -311, -138, -56], "900 K": [-570, -373, -192, -79]}, "b": {"300 K": [-405, -215, -62, -27], "600 K": [-488, -291, -110, null], "900 K": [-538, -342, -156, null]}, "c": {"300 K": [-411, -221, -79, -44], "600 K": [-515, -320, -154, -81], "900 K": [-594, -398, -221, -115]}}, "conductivity_over_relaxation_time_1e18_per_ohm_m_s": {"300 K": [0.063, 0.63, 5.9, 38], "600 K": [0.059, 0.59, 5.5, 37], "900 K": [0.054, 0.53, 5.0, 35]}, "conductivity_over_relaxation_time_by_axis_1e18_per_ohm_m_s": {"a": {"300 K": [0.12, 1.2, 11, 70], "600 K": [0.11, 1.1, 11, 67], "900 K": [0.1, 1.0, 9.7, 63]}, "b": {"300 K": [0.03, 0.29, 2.5, 7.3], "600 K": [0.026, 0.25, 2.1, 7.4], "900 K": [0.021, 0.2, 1.7, 7.4]}, "c": {"300 K": [0.039, 0.39, 3.7, 36], "600 K": [0.038, 0.37, 3.7, 35], "900 K": [0.037, 0.37, 3.6, 34]}}, "undoped_seebeck_coefficient_microvolt_per_K": {"600 K": -349, "900 K": -299}, "undoped_seebeck_coefficient_with_scattering_by_density_of_states_microvolt_per_K": {"600 K": -692, "900 K": -538}, "undoped_seebeck_coefficient_by_axis_microvolt_per_K": {"a": {"600 K": -348, "900 K": -300}, "b": {"600 K": -354, "900 K": -276}, "c": {"600 K": -350, "900 K": -307}}, "undoped_conductivity_over_relaxation_time_1e18_per_ohm_m_s": {"600 K": 6.8e-06, "900 K": 0.0011}, "undoped_conductivity_over_relaxation_time_by_axis_1e18_per_ohm_m_s": {"a": {"600 K": 1.3e-05, "900 K": 0.002}, "b": {"600 K": 3e-06, "900 K": 0.00041}, "c": {"600 K": 4.3e-06, "900 K": 0.00072}}, "undoped_carriers_of_each_sign_per_cm3": {"600 K": 73000000000000.0, "900 K": 1.3e+16}, "fermi_level_above_the_conduction_band_bottom_eV": {"300 K": [-0.06, 0.01, 0.14, 0.45], "600 K": [-0.17, -0.05, 0.12, 0.43], "900 K": [-0.32, -0.13, 0.08, 0.41]}, "conductivity_mass_in_electron_masses": {"300 K": [0.45, 0.45, 0.48, 0.75], "600 K": [0.47, 0.48, 0.51, 0.77], "900 K": [0.52, 0.53, 0.56, 0.81]}, "seebeck_mass_in_electron_masses": {"300 K": [0.53, 0.53, 0.54, 1.1], "600 K": [0.55, 0.55, 0.58, 1.1], "900 K": [0.61, 0.61, 0.66, 1.1]}, "highest_power_factor_over_relaxation_time_1e10_W_per_m_K2_s": {"300 K": 4.4, "600 K": 15, "900 K": 28}, "doping_at_that_power_factor_per_cm3": {"300 K": 9e+20, "600 K": 1e+21, "900 K": 1e+21}, "seebeck_coefficient_at_that_power_factor_microvolt_per_K": {"300 K": -35, "600 K": -64, "900 K": -91}, "with_a_coefficient_of_at_least_100_microvolt_per_K": {"highest_power_factor_over_relaxation_time_1e10_W_per_m_K2_s": {"300 K": 3.6, "600 K": 11, "900 K": 27}, "doping_at_that_power_factor_per_cm3": {"300 K": 3e+19, "600 K": 2e+20, "900 K": 7e+20}, "seebeck_coefficient_at_that_power_factor_microvolt_per_K": {"300 K": -134, "600 K": -101, "900 K": -100}}, "gap_of_these_bands_eV": 1.37}, "structure": {"cell": {"a": 4.509, "b": 17.039, "c": 8.137}, "sites": [["Ba", "4a", 0, 0.0446, 0], ["Ba", "4a", 0, 0.2064, 0.3359], ["Mg", "4a", 0, 0.4058, 0.1432], ["As", "4a", 0, 0.4427, 0.8047], ["P", "4a", 0, 0.1666, 0.7128]], "relaxed_in": "r²SCAN+rVV10", "starting_structure": "a calculated one from the Open Quantum Materials Database"}, "ground_state": {"method": "r²SCAN+rVV10", "program": "dft", "energy_above_hull_meV_per_atom": 1, "magnetic_order": "none"}, "notes_on_the_results": {"notes": ["The bands are r²SCAN's, corrected by a fit to HSE06's own levels at 52 k-points. Near the edges the fit misses a point that is left out of it by about 3 meV, on average.", "The bands have a gap of 1.37 eV, against a gap of 1.10 eV in r²SCAN with spin–orbit coupling.", "Within 0.3 eV of their bottom, the conduction bands have minima at the zone-boundary point k = (0, 1, 0) (one valley) and at Γ (one valley, in one spin–orbit branch, 0.20 eV higher). Here k is in the reciprocal axes of the conventional cell. Valleys with a barrier of under 15 meV between them count as one. Where the coupling parts the spins, a valley that is named for a point may lie beside it. Where two bands cross, the interpolation can make the crossing look like a valley.", "The sums count the calculated bands' states within 1.2 eV of the band edges, with BoltzTraP2's limit on the Fermi function's argument (fd._FD_XMAX) set to 60. For the second set, our script finds the mean squared velocity at each energy in bins of 0.005 meV, on up to eight randomly shifted k-meshes.", "BoltzTraP2 interpolated the bands from 327 k-points that symmetry leaves distinct, and misses further points near the edges by about 1 meV. The crystal's lattice planes lie up to 8.5 Å apart, so each k-point near a band edge was put on a line of 16 across the zone, at right angles to those planes. As a check, the sums were repeated with lines of half as many, and with a Fourier series that is smoother from one line to the next, each time with other random shifts. That changes the given tables of Seebeck coefficients and conductivities by 3% or less, with a coefficient's size taken as at least 86 μV/K and at most 500. Any that it changes by over 5%, or doesn't give, is null, as is an axis's coefficient wherever its conductivity is. So is any mass or power factor that rests on one, or itself changes by over 10%, or whose best doping isn't settled.", "The undoped values hang on the gap, and the coefficient above all on the assumption that electrons and holes have the same relaxation time. At 600 and 900 K they hold only for a perfect crystal, since a real one's defects can outnumber so few carriers. At 300 K so few carriers cross the gap that they aren't given.", "The highest power factor is sought among the dopings of 10¹⁷ to 10²¹ per cm³ that give the coefficient the carriers' own sign, and leave the Fermi level within 0.5 eV of the gap. At 600 and 900 K it is still rising at one of those limits. At 300, 600 and 900 K its coefficient is under 100 μV/K in size, so the carriers' own conduction of heat would leave a poor thermoelectric.", "The remaining notes are on the crystal's structure and ground state.", "At its size, the gap in r²SCAN+rVV10 is typically 20 to 40% too narrow, by our tests, and can be under half the real one."]}, "run_times": {"this_property": ["r²SCAN single point, 2 runs (10 atoms): 10 s (45 k-points) and 25 s (144 k-points) on 4 vCPUs (AMD EPYC).", "r²SCAN single point with band energies, 2 runs (10 atoms, 45 k-points): 18 s (bands at 17 k-points) and 28 s (bands at 62 k-points) on 4 vCPUs (AMD EPYC).", "r²SCAN+SOC single point with band energies, 4 runs (10 atoms, 45 k-points): from 11 s (bands at 6 k-points) to 71 s (bands at 81 k-points) on 16 vCPUs (Intel Xeon), summing to 2.6 min.", "Gaussian-process model of a hybrid's correction to the bands, 3 runs: 1 to 2 s each on 4 vCPUs (AMD EPYC), summing to 5 s.", "HSE06+SOC single point with band energies, 2 runs (10 atoms, 10 k-points, light settings): 3.0 min (bands at 20 k-points) and 5.9 min (bands at 26 k-points) on 16 vCPUs (Intel Xeon).", "r²SCAN+SOC single point with band energies, 2 runs (10 atoms, 45 k-points, bands at 93 k-points): 8.7 to 9.6 min each on 16 vCPUs (Intel Xeon).", "BoltzTraP2, band interpolation and Boltzmann transport, 3 runs (10 atoms, 20 bands): from 24 s (327 irreducible k-points) to 28 s (218 irreducible k-points) on 4 vCPUs (Intel Xeon), summing to 80 s.", "BoltzTraP2, band interpolation and search for valleys (10 atoms, 20 bands, 147 irreducible k-points): 4 s on 4 vCPUs (Intel Xeon).", "Together these used 8.1 vCPU-hours."]}}